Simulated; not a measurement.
{"formula": "Zn4B2S6O25", "space_group": "P-3", "property": "elastic stiffness", "method": {"name": "r²SCAN, from the stresses under strains of about 1% with the atoms relaxed, at 0 K", "program": "dft", "known_error": "In our tests of r²SCAN on semiconductors and insulators without moments, the bulk modulus was typically 6% from the measured one (167 crystals), and the shear modulus 4%, mostly too high (57)."}, "notes": ["The constants are the independent ones, in Voigt's notation, with x along a and y in the plane of a and b.", "The first three moduli are a polycrystal's, as Hill's means of Reuss's and Voigt's bounds, and they give the sound speeds and the Debye temperature. The hydrostatic bulk modulus is a single crystal's, in the limit of zero pressure. The minimum conductivity is Cahill's estimate of what vibrations alone would carry in the same solid fully disordered, at high temperature, and isn't the crystal's.", "An elastically stable crystal can still have unstable vibrations.", "The remaining notes are on the crystal's structure and ground state.", "The gap in r²SCAN is typically 20 to 30% too narrow, by our tests."], "values": {"bulk_modulus_GPa": 66.7, "shear_modulus_GPa": 38.2, "young_modulus_GPa": 96.2, "poisson_ratio": 0.26, "elastically_stable": true, "elastic_constants_GPa": {"C11": 124, "C12": 19.9, "C13": 47.8, "C33": 126, "C44": 29.7, "C14": 1.2, "C15": -0.5}, "density_g_per_cm3": 3.49, "hydrostatic_bulk_modulus_GPa": 66.2, "bulk_modulus_bounds_GPa": [66.2, 67.2], "shear_modulus_bounds_GPa": [36.9, 39.5], "universal_anisotropy_index": 0.37, "bulk_over_shear_modulus": 1.75, "young_moduli_along_x_y_z_GPa": [106, 106, 94.0], "linear_compressibilities_along_x_y_z_per_TPa": [5.77, 5.77, 3.56], "longitudinal_sound_speed_km_per_s": 5.8, "transverse_sound_speed_km_per_s": 3.31, "mean_sound_speed_km_per_s": 3.67, "debye_temperature_K": 488, "minimum_lattice_thermal_conductivity_W_per_m_K": 1.4}, "structure": {"cell": {"a": 8.004, "c": 7.501}, "sites": [["Zn", "2d", "1/3", "2/3", 0.0418], ["Zn", "2d", "1/3", "2/3", 0.4501], ["B", "2c", 0, 0, 0.1797], ["S", "6g", 0.0402, 0.3514, 0.7479], ["O", "1a", 0, 0, 0], ["O", "6g", 0.0596, 0.8664, 0.2613], ["O", "6g", 0.1187, 0.6035, 0.2466], ["O", "6g", 0.1571, 0.4187, 0.9096], ["O", "6g", 0.1524, 0.4268, 0.5854]], "relaxed_in": "r²SCAN", "starting_structure": "a calculated one from the Open Quantum Materials Database"}, "ground_state": {"method": "r²SCAN", "program": "dft", "energy_above_hull_meV_per_atom": 0, "magnetic_order": "none"}, "run_times": {"this_property": ["r²SCAN relaxation in a fixed cell for the elastic constants, 5 runs (37 atoms, 4×4×4 k-mesh): from 8 s (1 step) to 66 s (6 steps) on 16 vCPUs (AMD EPYC), summing to 3.7 min."]}}